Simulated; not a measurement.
{"property": "core-level binding energies and their shifts (XPS)", "surface": "hydroxylated monoclinic ZrO₂(-111), with 4.5 bridging OH per nm²", "species": "CoCp(CO)2 (dicarbonyl(cyclopentadienyl)cobalt), adsorbed whole. 1 of its O is bonded to 1 Zr of the surface. It accepts 1 hydrogen bond.", "structure_from": "r²SCAN+rVV10 in our DFT code relaxed it, after a search with a learned potential. It's the lowest structure found in which the adsorbate stays whole, and its reactions, which may lead lower, weren't searched for. In that functional it lies at -0.95 eV from the clean slab and the free adsorbate.", "series": ["Core levels after adsorption of compounds of Co on hydroxylated monoclinic ZrO₂(-111), with 4.5 bridging OH per nm², changing the ligands", "Core levels after adsorption of CoCp(CO)2 on hydroxylated crystalline oxides, changing the oxide", "Core levels after adsorption of CoCp(CO)2 on monoclinic ZrO₂(-111), changing how the surface is ended"], "slab": "The slab was cut from the bulk crystal, with 3 trilayers, of which the lowest is held. Water was split on it, at places that were sought with the learned potential PET-MAD and ranked in r²SCAN+rVV10. Its back has the same ending, which is held too. Here its cell has 17 H, 80 O, 36 Zr, Co and 7 C in all, on 1.33 nm², which makes 0.75 of the added species per nm². Every OH bridges two Zr, whereas half of those on the like face of HfO₂ are terminal, so the two differ in their sites as well as their cation.", "definition": "A binding energy is the energy that takes one electron out of that atom's core shell, with the other electrons relaxed and the nuclei held, as in the main line of an X-ray photoelectron spectrum (XPS). It counts from the clean face's vacuum level, with the substrate's own lines held where they are on the clean face, as spectra are aligned in practice. A measured spectrum counts from the sample's Fermi level, and so lies several eV lower, so it's the distances between the lines here, the substrate's included, that compare with one. A shift is this line less the other, so that a positive one is a higher binding energy. Its initial-state part is the change in the depth of the shell's Kohn–Sham level without a hole, and its final-state part is the rest, which is negative where the hole is better screened. Satellites, multiplets and vibrations are left out.", "method": "Plane-wave PAW DFT in VASP 6.6.1, in r²SCAN, HSE06 and PBEsol, all on that one structure, with a cutoff of 450 eV, real-space projectors, Gaussian smearing of 0.05 eV, the Γ point, and the Coulomb kernel cut off across the vacuum. The PAW files are H, O, Zr_sv, Co and C. Each energy is the difference of two self-consistent total energies, with and without the hole (ΔSCF). The hole is spherical and has no spin, and the rest of the core is frozen. The runs have no spin. The electron leaves the slab. Our own classical correction turns the thin slab, with a hole in every cell, into a thick solid with one hole. It treats the hole as a charge in a layered dielectric (after Komsa and Pasquarello, Phys. Rev. Lett. 110, 095505, 2013), whose permittivity is the slab's own answer to a field in r²SCAN. With a hole the bands' fillings are held, with few or no empty bands, so VASP's warnings of too few bands and of their order are expected. The energy is minimised until a step gains under 3 meV, or for at most 16 steps (twice, if those still gain over 30), in PBEsol from the ground state's orbitals, and then in each other functional from the last one's. That aims at the state which grows out of the ground state, though where the hole pulls an empty level down, electrons can drift into it. Charges are Bader's, from critic2, and count the hole's own. They're only a rough guide to a shift, since a hole makes its atom's basin swell, and the border between two atoms of one element moves easily. So a species' gain of Bader electrons overstates what the hole draws from the slab, most of all where its atom is bonded to the surface. A bond here is a distance within about 0.4 Å of the sum of two covalent radii.", "scale": "The calculation gives only differences, so each functional is made to match one measured line of each element, which no shift depends on: Co 2p3/2 at 778.06 eV from the Fermi level in CoTe₂ (as given by Shelke et al., 2025), with HSE06 made to match r²SCAN on CoCp(CO)2 gas instead; O 1s at 539.9 eV in H2O gas (as given by Ozaki et al., 2016); C 1s at 290.84 eV in CH4 gas (as given by Wang and Chong, 2025); Zr 3d5/2 at 178.8 eV from the Fermi level in zirconium (as given by the X-Ray Data Booklet), with HSE06 made to match r²SCAN on ZrCl4 gas instead. ", "known_errors": "Our lab check was on OH, water and small molecules on oxides, half of them on TiO₂. r²SCAN missed 14 measured shifts between two lines of one element in one sample by 0.30 eV on average, or 11% of their mean size (HSE06 by 0.31 eV and PBEsol by 0.29 eV), and by 1.1 at most, and had the right sign in 14 of the 14 of 0.2 eV or more. It missed 4 distances between lines of unlike elements by 0.34 eV on average, or 0.16% (HSE06 by 0.26 eV and PBEsol by 0.53 eV), and by 0.5 at most. That met our own marks. It had no case like this one, with such a species on this sort of substrate, so these values' errors may be larger. A transition metal's own line in a compound is less sure: r²SCAN missed 6 measured shifts of Ti, Cr, Fe and Co between gases by 0.45 eV on average, or 18% (HSE06 by 0.30 eV). The scale of Co and Zr is set in a metallic crystal, and carries over to other materials less well. On such scales r²SCAN's binding energies of gases were off from measurements by -0.1 to +0.1 eV for Sn, -1.2 to -0.3 eV for Ti, -1.1 to -0.3 eV for Cr, +0.3 to +0.4 eV for Fe and +0.2 to +0.9 eV for Co (at most 0.3%), and no other element was tested. A distance between such a line and another element's has that error too, and shifts between like compounds should be surer. On the molecules by which we chose the PAW files, r²SCAN's shifts differed on average from those of all-electron PySCF, whose whole core relaxes, by 0.04 eV for Co (5%; 2 molecules; 0.17 eV in the final-state part alone), 0.03 eV for O (2%; 8 molecules; 0.05 eV in the final-state part alone), 0.05 eV for C (1%; 10 molecules; 0.03 eV in the final-state part alone) and 0.05 eV for Zr (2%; 4 molecules; 0.05 eV in the final-state part alone). In tests on a few insulators and semiconductors, a line moved by 0.03 eV on average and 0.16 at most with the holes twice as far apart, at the same coverage (21 holes, in PBEsol); by 0.03 eV on average and 0.10 at most with a thicker slab (9 holes, in PBEsol); by 0.01 eV on average and 0.08 at most with a finer k-mesh (15 holes, in PBEsol); by 0.03 eV on average and 0.13 at most with a cutoff of 600 eV and exact projectors (9 holes, in r²SCAN). Between our thin slabs of one compound, the distance of the substrate's own lines from each other varies by up to about 0.4 eV (0.7 in SrTiO₃). No shift of a surface species from a free molecule was checked against measurements, and such a one also has the error of the face's vacuum level. The lines are for this coverage, and include the field of the species in the other cells. In three PBEsol tests outside metals, a quarter of the coverage moved a line by 0.14 to 0.37 eV, or 14 to 27% of the species' change to the vacuum level. A line also depends on its structure: bonds 0.02 Å shorter moved one molecule's Hf 4f by 0.22 eV.", "substrate": {"about": "Its own lines are of a hole on one atom near the clean slab's middle, which is only 5 Å under its outermost atoms, moved by their initial-state shifts to the mean of that element's atoms there.", "binding_energy_eV": {"Zr 3d5/2": {"r²SCAN": 186.1, "HSE06": 186.12, "PBEsol": 185.78}, "O 1s": {"r²SCAN": 534.66, "HSE06": 534.63, "PBEsol": 534.83}}, "standard_deviation_of_those_atoms'_levels_in_r²SCAN_eV": {"Zr": 0.05, "O": 0.22}, "electronic_permittivity_in_the_slab's_middle_in_r²SCAN": 4.9, "change_of_the_vacuum_level_from_the_clean_face's_in_r²SCAN_eV": -0.68}, "lines": [{"line": "Co 2p3/2", "atom": "Co1", "which_is": "Co in CoCp(CO)2, bonded to 7 C", "atoms_like_it_with_itself": 1, "bond_lengths_ang": {"C": "1.70 to 2.09"}, "height_over_the_clean_face's_outermost_heavy_atom_ang": 2.3, "binding_energy_eV": {"r²SCAN": 786.16, "HSE06": 786.15, "PBEsol": 786.04}, "shifts": [{"from": "free CoCp(CO)2's Co bonded to 7 C", "eV": {"r²SCAN": -0.31, "HSE06": -0.32, "PBEsol": -0.39}, "initial-state_part_in_r²SCAN_eV": 0.84, "final-state_part_in_r²SCAN_eV": -1.15}], "in_r²SCAN": {"bader_charge_without_and_with_the_hole_e": [0.57, 0.47], "species'_gain_of_bader_electrons_with_the_hole": 0.12, "correction_for_the_hole's_images_already_included_eV": 2.83}}, {"line": "O 1s", "atom": "O2", "which_is": "O in CoCp(CO)2, bonded to C, and to Zr of the surface", "atoms_like_it_with_itself": 1, "bond_lengths_ang": {"C": [1.16], "surface Zr": [2.68]}, "height_over_the_clean_face's_outermost_heavy_atom_ang": 1.4, "binding_energy_eV": {"r²SCAN": 538.67, "HSE06": 538.71, "PBEsol": 538.65}, "shifts": [{"from": "the substrate's own line", "eV": {"r²SCAN": 4.01, "HSE06": 4.08, "PBEsol": 3.82}, "initial-state_part_in_r²SCAN_eV": 3.14, "final-state_part_in_r²SCAN_eV": 0.87}, {"from": "free CoCp(CO)2's O bonded to C", "eV": {"r²SCAN": -0.35, "HSE06": -0.39, "PBEsol": -0.43}, "initial-state_part_in_r²SCAN_eV": 0.79, "final-state_part_in_r²SCAN_eV": -1.14}], "in_r²SCAN": {"bader_charge_without_and_with_the_hole_e": [-1.2, -0.72], "species'_gain_of_bader_electrons_with_the_hole": 0.11, "correction_for_the_hole's_images_already_included_eV": 2.8}}, {"line": "C 1s", "atom": "C3", "which_is": "C in CoCp(CO)2, bonded to O and Co", "atoms_like_it_with_itself": 2, "bond_lengths_ang": {"O": [1.15], "Co": [1.71]}, "height_over_the_clean_face's_outermost_heavy_atom_ang": 1.6, "doubt": "Its energy was slow to settle, probably as electrons drifted into a level that the hole pulls down. So every functional's value may include some or all of that transfer, and a measured line may be split, or lie higher. ", "binding_energy_eV": {"r²SCAN": 292.44, "HSE06": 292.82, "PBEsol": 292.41}, "shifts": [{"from": "free CoCp(CO)2's C bonded to O and Co", "eV": {"r²SCAN": -0.39, "HSE06": -0.41, "PBEsol": -0.46}, "initial-state_part_in_r²SCAN_eV": 0.79, "final-state_part_in_r²SCAN_eV": -1.18}], "in_r²SCAN": {"bader_charge_without_and_with_the_hole_e": [0.95, 0.37], "species'_gain_of_bader_electrons_with_the_hole": 0.12, "correction_for_the_hole's_images_already_included_eV": 2.83}}, {"line": "O 1s", "atom": "O4", "which_is": "O in CoCp(CO)2, bonded to C", "atoms_like_it_with_itself": 1, "bond_lengths_ang": {"C": [1.15]}, "hydrogen_bonds": ["accepted from O, 1.94 Å from the H"], "height_over_the_clean_face's_outermost_heavy_atom_ang": 1.2, "binding_energy_eV": {"r²SCAN": 538.63, "HSE06": 538.67, "PBEsol": 538.62}, "shifts": [{"from": "the substrate's own line", "eV": {"r²SCAN": 3.97, "HSE06": 4.04, "PBEsol": 3.79}, "initial-state_part_in_r²SCAN_eV": 3.1, "final-state_part_in_r²SCAN_eV": 0.87}, {"from": "free CoCp(CO)2's O bonded to C", "eV": {"r²SCAN": -0.4, "HSE06": -0.44, "PBEsol": -0.47}, "initial-state_part_in_r²SCAN_eV": 0.74, "final-state_part_in_r²SCAN_eV": -1.14}], "in_r²SCAN": {"bader_charge_without_and_with_the_hole_e": [-1.18, -0.71], "species'_gain_of_bader_electrons_with_the_hole": 0.1, "correction_for_the_hole's_images_already_included_eV": 2.8}}, {"line": "C 1s", "atom": "C5", "which_is": "C in CoCp(CO)2, bonded to H, 2 C and Co", "atoms_like_it_with_itself": 5, "bond_lengths_ang": {"H": [1.08], "C": [1.41, 1.43], "Co": [2.09]}, "height_over_the_clean_face's_outermost_heavy_atom_ang": 4.2, "binding_energy_eV": {"r²SCAN": 290.42, "HSE06": 290.38, "PBEsol": 290.46}, "shifts": [{"from": "free CoCp(CO)2's C bonded to H, 2 C and Co", "eV": {"r²SCAN": -0.49, "HSE06": -0.5, "PBEsol": -0.55}, "initial-state_part_in_r²SCAN_eV": 0.48, "final-state_part_in_r²SCAN_eV": -0.97}], "in_r²SCAN": {"bader_charge_without_and_with_the_hole_e": [-0.15, -1.22], "species'_gain_of_bader_electrons_with_the_hole": 0.09, "range_of_the_like_atoms'_initial-state_shifts_from_this_one_eV": [-0.34, 0.15], "correction_for_the_hole's_images_already_included_eV": 2.98}}, {"line": "Zr 3d5/2", "atom": "Zr6", "which_is": "surface Zr bonded to 7 O, and to O of the species", "atoms_like_it_with_itself": 1, "bond_lengths_ang": {"O": "2.09 to 2.42", "species O": [2.68]}, "height_over_the_clean_face's_outermost_heavy_atom_ang": -1.2, "binding_energy_eV": {"r²SCAN": 186.58, "HSE06": 186.65, "PBEsol": 186.24}, "shifts": [{"from": "the substrate's own line", "eV": {"r²SCAN": 0.48, "HSE06": 0.53, "PBEsol": 0.45}, "initial-state_part_in_r²SCAN_eV": 0.48, "final-state_part_in_r²SCAN_eV": 0.0}], "in_r²SCAN": {"bader_charge_without_and_with_the_hole_e": [2.69, 2.72], "correction_for_the_hole's_images_already_included_eV": 2.37}}], "agreement_of_the_functionals": {"shifts_whose_sign_they_agree_on": 8, "shifts_whose_sign_they_disagree_on": 0, "their_mean_span": "0.12 eV, or 9% of the shifts' mean size"}, "clean_face's_top_atoms'_binding_energies_in_r²SCAN_eV": ["O bonded to H and 2 Zr, 0.0 Å deep: 535.68", "O bonded to H and 2 Zr, 0.3 Å deep: 536.22", "Zr bonded to 7 O, 1.2 Å deep: 186.55", "O bonded to 3 Zr, 1.2 Å deep: 534.07", "Zr bonded to 6 O, 1.7 Å deep: 185.88", "O bonded to 4 Zr, 2.6 Å deep: 534.58", "Zr bonded to 7 O, 2.0 Å deep: 186.24", "O bonded to 3 Zr, 1.8 Å deep: 534.34", "O bonded to 3 Zr, 2.8 Å deep: 534.17"], "structure": {"about": "In Å, with z along the outward normal. The atoms with lines are numbered, and the rest of the species and the slab's nearest atoms follow.", "cell_ang": [[11.97, 0.0, 0.0], [-4.981, 11.115, 0.0], [0.0, 0.0, 26.0]], "atoms": ["Co1 0.00 0.00 0.00", "O2 -0.22 -2.71 -0.90", "C3 -1.48 0.54 -0.66", "O4 -2.49 0.92 -1.06", "C5 0.40 0.82 1.88", "Zr6 -0.45 -3.36 -3.49", "C 2.03 0.11 0.40", "C 1.58 1.36 -0.06", "C 0.54 1.78 0.83", "C 1.30 -0.23 1.60", "H 2.78 -0.50 -0.08", "H 1.88 1.90 -0.95", "H -0.04 2.69 0.72", "H -0.31 0.86 2.70", "H 1.41 -1.14 2.17", "C -0.15 -1.61 -0.55", "H -3.87 -0.05 -2.02", "O 2.00 3.16 -2.56", "O 0.67 -4.06 -5.11", "O -2.06 -3.23 -4.92", "O -1.23 -5.37 -3.48", "O -1.43 -1.42 -3.21", "H 3.53 0.76 -1.94", "O 1.34 -4.36 -2.58", "O 1.11 -1.69 -3.47", "O -2.52 -3.75 -2.30", "H 2.50 3.90 -2.19", "O 3.95 -0.04 -2.27", "H 1.82 -3.76 -2.00", "O -4.38 -0.65 -2.57", "H -3.00 -3.01 -1.91", "O -1.72 3.69 -2.28", "Zr -3.31 -4.79 -4.01", "O 1.86 0.72 -4.00", "O -0.55 2.05 -3.51", "O -4.56 2.02 -3.46", "Zr -2.63 2.60 -3.97", "Zr 2.43 -5.10 -4.31", "Zr -0.14 0.08 -3.91", "Zr -3.22 -1.40 -4.30"]}, "run_times": ["the ground state of a slab in VASP, in PBEsol and then r²SCAN and then HSE06, with its answer to a field (141 atoms): 5,085 s on 16 vCPUs (AMD EPYC).", "a core hole of a slab in VASP, in PBEsol and then r²SCAN and then HSE06, 6 runs (141 atoms): 2,432 to 4,311 s each on 16 vCPUs (AMD EPYC, Intel Xeon)."]}